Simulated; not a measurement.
{"formula": "BiSb", "space_group": "R-3m", "property": "optical response and colour of a metal", "method": {"name": "r²SCAN+rVV10", "program": "dft", "known_error": "In our tests on 21 metals, its reflectance near 633 nm missed the measured one by 4 percentage points in the median, but by 19 to 28 in copper, TiN and AuAl₂, and in an earlier test by 38 in VN."}, "notes": ["The spectrum is that of independent particles, without local fields or spin–orbit coupling. The free electrons' damping isn't calculated, but taken as 0.1 eV. The transitions between bands are smeared by 0.1 eV, and their lifetimes, which would smooth peaks and dips, are left out.", "A reflectance is a flat surface's at normal incidence, and the colour is that of its mirror reflection in daylight. They and ε are means over polarisations. The film is free-standing and has that mean ε, and the sunlight is AM1.5G. The sphere is far smaller than the wavelength, and a value for a range is a mean over photon energy.", "Local fields would change ε most for light polarised perpendicular to its layers.", "The lowest plasmon is taken as the first energy at which ε₁ rises through zero with an ε₂ under 2, or under 5 if that zero is sharp. The strongest peak of energy loss can lie far higher. Over 8 eV ε₁ often grazes zero, so the plasmon can be many eV wide, and another zero could have counted. Its energy hasn't been tested against measurement."], "caution": "The crystal's structure or ground state is in some doubt; see the notes after the results.", "structure": {"cell": {"a": 4.42, "c": 23.574}, "sites": [["Bi", "6c", 0, 0, 0.1128], ["Sb", "6c", 0, 0, 0.3798]], "relaxed_in": "r²SCAN+rVV10", "starting_structure": "a calculated one from the Open Quantum Materials Database"}, "values": {"unscreened_plasma_energy_of_free_electrons_eV": 1.9, "polarisation_of_plasmon_and_onset": "none, as they are those of the mean ε", "lowest_plasmon_eV": 14.82, "interband_onset_eV": null, "reflectance_percent": {"450 nm": 79, "550 nm": 76, "633 nm": 70, "650 nm": 69}, "permittivity_at_633_nm": {"ε1": -6.4, "ε2": 44}, "interband_ε2": {"0.5 eV": 88, "0.75 eV": 63, "1 eV": 60, "1.25 eV": 65, "1.5 eV": 59, "2 eV": 45, "3 eV": 10, "5 eV": 3.6}, "plasmonic_quality_−ε1/ε2_at_633_nm": 0.15, "colour_CIELAB": {"L*": 90, "a*": -3, "b*": -3, "C*": 4}, "sunlight_absorbed_by_an_opaque_piece_percent": 28, "daylight_through_a_10_nm_film_percent": 8, "width_of_hyperbolic_range_eV": 0.0, "absorption_of_a_small_sphere_in_water_um2_per_um3": {"400 to 700 nm": 7.0, "700 to 1350 nm": 2.2}, "mean_interband_ε2_from_800_to_2500_nm": 65}, "ground_state": {"method": "r²SCAN+rVV10", "program": "dft", "energy_above_hull_meV_per_atom": 19, "magnetic_order": "none"}, "notes_on_the_results": {"notes": ["The mean ε₁ first rises through zero at 0.11 eV, but with an ε₂ of 229 that is too damped to count as a plasmon. The lowest zero that is sharp, or has little loss, is the plasmon at 14.82 eV.", "Up to 8 eV, the mean ε₂ of the transitions between bands has local peaks of 6.0 at 5.6 eV and 4.1 at 7.2 eV. It is already over 1 at 0.3 eV, the lowest energy that is looked at, so no onset is given. A clear window, in which it stays under 1 just above the plasmon, is looked for only where the plasmon lies under 5 eV.", "At 633 nm, by axis, ε is −18 + 39i across c and 16 + 53i along c. Depending on the polarisation, it reflects 72% across c and 65% along c, a contrast of 7 points.", "Between 0.5 and 5 eV, a small sphere of it in water absorbs with its most prominent peak at 4.76 eV, where its cross-section for each volume is 147 μm² per μm³ and ε is −3.3 + 2.9i for the polarisation that absorbs most. The sphere's plasmon needs ε₁ near −3.5 and a small ε₂.", "From 1.33 eV to 2.11 eV, ε₁ is negative for one polarisation and positive for another. But to count as hyperbolic it has to be larger in size than ε₂ in both, and no such range is 0.05 eV wide. Within that stretch it comes nearest at 1.84 eV, where ε is −19 + 41i across c and 17 + 45i along c.", "The remaining notes are on the crystal's structure and ground state.", "The crystal lies 19 meV per atom above another structure of this formula, one from the Materials Project in space group R3m."]}, "run_times": {"this_property": ["r²SCAN+rVV10 single point with independent-particle optics (4 atoms, 500 k-points, 68 bands, k·p interpolation between the k-points): 48 s on 4 vCPUs (Intel Xeon)."]}}